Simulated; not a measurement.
{"film": "Ru", "face": "Ru(0001)", "precursor": "Ru(cod)(CO)3", "co_reactants": ["O2"], "abbreviations": {"cod": "1,5-cyclooctadiene, C8H12"}, "about": "A calculated cycle of thermal atomic layer deposition (ALD), in growth on one face of the film itself, so it says nothing of nucleation on another material. Its values are calculated, and use a measurement only where they say so. The precursor and the process may never have been tried, and volatility wasn't calculated. * marks an adsorbed species, (g) a gas and (s) a solid. Formulas show which atoms are joined, and no multiple bonds.", "caveat": "In rev-vdW-DF2's tests of this slab with Cl, CO and an adatom, a finer k-mesh than the energies' moved an energy of adsorption by up to 0.01 eV (0.5%), a wider cell (where the site was the same) by 0.01 eV (0.6%), and more held layers by 0.07 eV (3.3%), where the percentages are of those energies' mean size.", "series": ["Thermal ALD on Ru(0001) with O2, in which the metal's precursor changes", "Thermal ALD on Ru(0001) from Ru(cod)(CO)3, in which the co-reactant changes", "Thermal ALD from Ru(cod)(CO)3 and O2, in which the film or its face changes"], "conditions": "Ru(cod)(CO)3 at 10 Pa for 2 s, then O2 at 100 Pa for 10 s, each followed by 5 s in vacuum.", "method": {"slab": "The slab was cut from the crystal at rev-vdW-DF2's lattice (a = 2.711, c = 4.276 Å), and is 6.4 Å thick, with its lowest 50% of atoms held.", "dft": "Plane-wave PAW DFT in our DFT code. Each adsorbed fragment and each step was calculated alone on a slab about 11 to 14 Å wide. Learned potentials proposed poses and paths, and rev-vdW-DF2 gave the structures and the adsorbates' harmonic vibrations. r²SCAN+rVV10, optB88-vdW and RPBE are single points on those. optB88-vdW is close kin to rev-vdW-DF2, so their agreement shows little. RPBE has no dispersion, and can leave a molecule unbound on those structures, which acts as a false barrier to its landing, so its kinetics means little for bulky precursors.", "network": "The steps were listed by rule: the loss of each ligand, the scissions of small fragments, chosen transfers of H and of ligands, and the ways to volatile products. A step outside that list may be faster. A metal complex or silane that any of our cycles doses is taken only in the pose in which it lands, even where a step makes it on the face. Some have a form that is lower by 0.2 to about 2 eV, so such a step can be far too slow. A larger ligand breaks down only by the one or two routes that a rough search with the learned potential PET-MAD found easiest, and takes H in one order. That choice matters: for one Ru precursor, adding other cycles' carbon fragments cut the growth 7 to 600 times, and the precursor's own deposition thousands of times.", "rates": "Harmonic transition-state theory, on the adsorbates' own modes less a saddle's lowest, with those under 50 cm⁻¹ raised to that, and ideal gases with their full entropy. There's no tunnelling, and equivalent paths count once. Diffusion and a molecule's landing in its adsorbed state are assumed to have no barrier. An atom joins or leaves a solid, with no barrier, as a bare adatom. On a flat face a lone one usually lies well above the solid, so the last ligand may leave more easily at a real step or island. A metal atom can also do so with one of the face's O, as at a kink, and in a further run with one halogen. Either can give etching, which may or may not be real. Where DFT's layers of a compound film's own elements, or of Al or Zn, gather into islands, atoms also pass straight between those and the solids, which can speed etching as well as growth, though a step's values are a lone adatom's. Other atoms first have to leave theirs.", "simulation": "Our own mean-field rate equations, with 15 sites a nm² and nothing fitted to measurements, ran from the clean face for up to 100 cycles. Residues can go on building up for thousands, so even a growth that isn't marked as still changing may later fall, or stop. By-products never return, one with a metal, Si or B but no C or H leaves no faster than its vapour pressure in that functional allows (where it isn't also a reactant, and the calculated solids and 100 Pa of O2 can make it up; RPBE's is often many powers of ten above the others', and can give false etching), and the face keeps its structure. In a cycle, residues stay on top and block the face, and a solid that their chemical potentials favour is only noted. The precursor was also run by itself, on the steps that all its cycles on this face share, and once more with its metal's carbides, nitrides, oxides and phosphides free to grow and one atomic layer of the film within reach. Any carbon of its own can also become graphite, with no barrier, in a third such run, and in no other. In those three its own O, and its N except on a nitride, are crowded as its other fragments are. No other solid has a surface of its own, so the model can miss the growth of an oxide that ends a real window. The cycles ended sooner only where they repeated exactly, or were very slow to integrate. Any others are marked as still changing if their deposit varied by over 5% plus 0.005 atoms a nm² in the last 30, unless they swing. A swing's mean can depend on the time steps. Bare foreign adatoms that are under 1e-20 a site name no solid, unless the face also holds islands of them, or bare carbon chains.", "crowding": "A fragment's binding weakens as in DFT's layers of it, or of one with the same two or more atoms other than H, and steeply beyond the densest, which a small cell can make too sharp for a large ligand. Any other, and NH3, is raised by the layer's spreading pressure times its van der Waals footprint, and if it's volatile by at most its binding. Any attraction in DFT's layers is left out, unless single atoms gather into islands. A gas with a calculated vapour pressure counts as volatile above 1e-4 Pa, a sharp switch that can itself start or stop the growth. Only this cycle's own layers lend their curves, so another cycle on this face may crowd the same fragment differently. A molecule that may lie on top of the layer takes almost no room, so one that evaporates slowly can pile up past a layer. A metal complex's saddle is raised as its reactants are, and any other by the mean of its two sides. There are no hydrogen bonds between unlike species, so NH3 and H2O are hindered too much. In 5678 of our rev-vdW-DF2 calculations of a fragment or a saddle in a layer of another, made after this rule was chosen, the mean rise was 0.52 eV, and 0.80 eV by this rule, whose mean error was 0.50 eV (77% of the rises' mean size). 40% of those layers were of O, CO, Cl or F, and 75% on pure metals. A full layer can jam, since a step's products need their whole size in it, which can give a false lack of growth. Growth can be very sensitive to those sizes: making one residue 7% smaller cut one cycle's a hundredfold, and giving fragments that differ only in H their own sizes, in place of one, moved some onsets by over 200 K, in several functionals alike. The model also assumes that H crowds only H, that bare metal atoms crowd only each other, that a co-reactant's own O, N, halogen, Si, B, Al or Zn species crowd only each other (but for O beside a halide or oxide precursor), and that all the rest crowd each other. In DFT's layers those groups do crowd each other. The assumption stands in for a real layer's defects and for reactions on top of it, so the groups' amounts can add up to more than a real face holds. One further run has a single group. Where a layer was calculated in two cells, and its lone fragment binds more strongly in the wider one than in the narrower, that gain is left out, as is any smaller repulsion."}, "checks_against_measurements": ["This model missed our pass mark against published processes (70% of each outcome right, and temperatures within 50 K, better than guessing their median and 75% in order). So did an earlier version, whose cases guided its changes. It ran at its own doses, on flat faces, and is fitted to no case, but wasn't built blind to any. Growth counted, self-limited or not, at any temperature that the paper tried, unless one foreign solid stayed favoured. The figures are rev-vdW-DF2's. Its new cases are too few for a pass. Of 6 processes that grew the metal, it grew it in 3, but all of those are just old cases with one more dose. In 6 that grew an oxide or a nitride, it grew no metal, but nothing else either. For 7 precursors, its temperatures of decomposition were a mean 219 K from the published ones (42% of the absolute temperature; +162 K with its sign), or 120 K (23%; +40 K) if their carbon can become graphite, against 85 K for guessing their median. Many of the published ones are only upper bounds, and one is disputed. On the old cases, which are no test of the changes, it grew the metal in 19 of the 24 that did (RPBE in 4, and rev-vdW-DF2 in 2 if every adsorbate crowds every other), and wrongly in 3 of the 11 that didn't. It was off by 78 K (16%; +58 K) in 18 lowest reported temperatures of growth, against 47 K for guessing, and by 267 K (50%; +255 K) in 8 of decomposition, or 126 K (24%; +37 K) with graphite, against 86 K. Temperatures outside 50 to 650 °C count as those ends, and without graphite 9 of the 15 precursors didn't decompose below 650 °C. Most of the processes that grew the metal burn the ligands of Ru, Rh or Ir, and none confirms the model's growth from a chloride, or of a silicide or an aluminide.", "Against the tabulated enthalpies of 26 whole reactions of 12 precursors (halides, carbonyls and RuO₄), for each molecule of precursor, the mean absolute error was 1.57 eV (47% of the mean size) in rev-vdW-DF2, 1.59 (47%) in r²SCAN+rVV10, 1.94 (57%) in optB88-vdW and 1.76 (52%) in RPBE. Every one was too far uphill in every method, so the methods' spread doesn't show this error. VASP repeated three of them in all but RPBE, and was a further 0.05 to 0.36 eV uphill (2% to 13% of the error). In rev-vdW-DF2, 93 differences between them of over 0.3 eV (5.1 on average) were 15% off, and 95% had the right sign. So rev-vdW-DF2 missed our pass mark (0.5 eV and 15%). For 3 that burn two precursors' ligands, the mean absolute error was 5.53 eV (8.9% of the mean size) in rev-vdW-DF2, 4.46 (7.1%) in r²SCAN+rVV10, 5.67 (9.1%) in optB88-vdW and 4.88 (7.8%) in RPBE. So rev-vdW-DF2 missed our pass mark (the same).", "Against 15 barriers of small molecules on Ru, Rh, Ir and NiAl, derived from measurements (three are those of functionals that match molecular beams, one of them RPBE), the mean absolute error was 0.41 eV (46% of the mean size) in rev-vdW-DF2, 0.50 (55%) in r²SCAN+rVV10, 0.35 (39%) in optB88-vdW and 0.16 (18%) in RPBE. On average rev-vdW-DF2 put the 7 from the gas 0.56 eV (77%) too low, the 5 splittings on the surface 0.29 eV (31%) too low and the 3 recombinations 0.28 eV (22%) too high. In rev-vdW-DF2, 29 differences between them of over 0.2 eV (0.87 on average) were 58% off, and 86% had the right sign. So rev-vdW-DF2 missed our pass mark (0.2 eV and 25%, with differences under 50% off and 85% right in sign). RPBE met it. Trends between faces are barely tested. No measured case had a halogen, a precursor or a large ligand, or was on Mo or a silicide.", "Against 9 binding energies of H, O and small molecules on Ru, Rh and Ir, derived from measurements, the mean absolute error was 0.33 eV (29% of the mean size) in rev-vdW-DF2, 0.49 (43%) in r²SCAN+rVV10, 0.33 (29%) in optB88-vdW and 0.29 (25%) in RPBE. In rev-vdW-DF2, all of them were too strong. RPBE's error is mostly that of NH₃ and two alkanes, which it binds too weakly or not at all. In rev-vdW-DF2, 7 differences between them of over 0.2 eV (0.61 on average) were 25% off, and 100% had the right sign. So rev-vdW-DF2 missed our pass mark (0.2 eV and 25%, with differences under 50% off and 85% right in sign). Trends between faces are barely tested. No measured case had a halogen, a precursor or a large ligand, or was on Mo or a compound."], "this_network": {"fragments": 101, "steps": {"with a saddle": 169, "with no saddle on their lowest proposed path": 3, "with an estimated top": 5}, "layers": 11}, "how_steps_are_given": "Each functional's list is the reaction energy and the barrier (electronic, in eV), and log10 of the rate constant per second at 200, 300 and 400 °C. All are for the bare face, and count from reactants that lie apart, so crowding changes them. A rate is the constant times each reactant's coverage, and a landing's is for one site at its dose's pressure. The bonds and the prefactor are rev-vdW-DF2's, and the prefactor goes with the electronic barrier at 300 °C. The lists of fastest steps rank only scissions, chosen transfers and desorption, and not additions or most other reverse steps, which may be faster.", "cycle": {"simulation": "rev-vdW-DF2's at 400 °C", "outcome": "self-limited growth", "its last cycle's balance for each Ru atom, to two figures, without traces but with side reactions, which an endless supply of gas can make huge": "Ru(cod)(CO)3(g) + 8.7 O2(g) → Ru(s) + 9.4 CO2(g) + 1.4 CO(g) + 5.5 H2(g) + 0.28 H2O(g)", "route": "One closed route along that cycle's net flows, for one unit of Ru. Others run beside it, so its net reaction needn't be the balance.", "net": {"reaction": "Ru(cod)(CO)3(g) + 19/2 O2(g) → Ru(s) + 11 CO2(g) + 6 H2(g)", "electronic energy, and free energy at 200, 300 and 400 °C with each gas at 1 bar, in eV": {"rev-vdW-DF2": [-38.14, -42.58, -43.32, -44.08], "r²SCAN+rVV10": [-37.28, -41.72, -42.46, -43.22], "optB88-vdW": [-38.26, -42.69, -43.44, -44.2], "RPBE": [-38.09, -42.53, -43.27, -44.03]}, "agreement": "The functionals agree on the sign at 300 °C, where they differ by up to 0.98 eV, or 2% of its mean size.", "by_other_methods": {"about": "Enthalpy at 298 K, partly from measurement. The gases and the solid's free atoms are in each method, in Gaussians, with rev-vdW-DF2's vibrations. The atoms condense by their elements' measured enthalpies of sublimation (CRC Handbook, 2000), and a compound forms from its elements in rev-vdW-DF2. It has no spin–orbit coupling, whose lowering of a heavy atom would put deposition further downhill. No rate or simulation uses it. Against the tabulated enthalpies of 12 reductions of gaseous halides and oxides by H₂, the mean absolute error was 0.46 eV (20% of the mean size) in ωB97M-V, 0.55 (23%) in ωB97M(2) and 0.35 (15%) in CCSD(T). So ωB97M-V missed our pass mark (0.5 eV and 15%). On the 26 reactions by which the slabs' methods were checked, the mean absolute error was 0.72 eV (21% of the mean size) in ωB97M-V, 0.85 (25%) in ωB97M(2) and 0.32 (9.4%) in CCSD(T). On the 3 that burn ligands, the mean absolute error was 1.68 eV (2.7% of the mean size) in ωB97M-V, 1.68 (2.7%) in ωB97M(2) and 0.32 (2.1%) in CCSD(T) (on the 1 that gave a value). No scored case had Rh or Ir.", "enthalpy_at_25_°C_eV": {"CCSD(T)": -40.49, "ωB97M-V": -40.35, "ωB97M(2)": -39.8}}}, "doses": [{"dose": "Ru(cod)(CO)3", "sum": "Ru(cod)(CO)3(g) + 3 O* → Ru(s) + 2 CCHCHC* + 3 CO2(g) + 4 H2(g)", "steps": [{"step": "Ru(cod)(CO)3(g) → Ru(cod)(CO)3*", "rev-vdW-DF2": [-4.11, 0.0, 3.7, 3.6, 3.6], "r²SCAN+rVV10": [-4.78, 0.0, 3.7, 3.6, 3.6], "optB88-vdW": [-3.94, 0.0, 3.7, 3.6, 3.6], "RPBE": [-1.34, 0.0, 3.7, 3.6, 3.6]}, {"step": "Ru(cod)(CO)3* → Ru(cod)(CO)2* + CO*", "rev-vdW-DF2": [-0.42, 0.06, 12.4, 12.5, 12.7], "r²SCAN+rVV10": [-0.41, 0.07, 12.2, 12.4, 12.6], "optB88-vdW": [-0.45, 0.0, 13.0, 13.1, 13.1], "RPBE": [-0.8, 0.0, 13.0, 13.1, 13.1], "bonds_at_the_saddle": "Ru–O 2.50 Å", "log10_prefactor": 13.1}, {"step": "Ru(cod)(CO)2* → Ru(cod)(CO)* + CO*", "rev-vdW-DF2": [-0.04, 0.49, 9.0, 9.9, 10.6], "r²SCAN+rVV10": [-0.02, 0.54, 8.5, 9.5, 10.2], "optB88-vdW": [-0.12, 0.34, 10.6, 11.2, 11.7], "RPBE": [-0.46, 0.23, 11.7, 12.2, 12.5], "bonds_at_the_saddle": "Ru–C 2.83 Å", "log10_prefactor": 14.2}, {"step": "Ru(cod)(CO)* → Ru(cod)* + CO*", "rev-vdW-DF2": [0.17, 0.29, 10.3, 10.7, 11.0], "r²SCAN+rVV10": [0.11, 0.22, 11.1, 11.4, 11.6], "optB88-vdW": [0.15, 0.31, 10.2, 10.6, 10.9], "RPBE": [0.15, 0.53, 7.8, 8.7, 9.3], "bonds_at_the_saddle": "Ru–O 2.52 Å", "log10_prefactor": 13.3}, {"step": "Ru(cod)* → Ru(cyclo[CCH2CH2CHCHCH2CH2CH])* + H*", "rev-vdW-DF2": [-0.49, 0.21, 11.7, 11.9, 12.0], "r²SCAN+rVV10": [-0.56, 0.21, 11.7, 11.9, 12.0], "optB88-vdW": [-0.36, 0.32, 10.6, 11.0, 11.2], "RPBE": [-0.09, 0.35, 10.3, 10.7, 11.0], "bonds_at_the_saddle": "C–H 1.53 Å", "log10_prefactor": 13.7}, {"step": "Ru(cyclo[CCH2CH2CHCHCH2CH2CH])* → Ru* + cyclo[CCH2CH2CHCHCH2CH2CH]*", "note": "Its top isn't a converged saddle, but is held where a learned potential's was.", "rev-vdW-DF2": [-0.08, 1.02, 2.7, 4.5, 5.8], "r²SCAN+rVV10": [-0.18, 1.01, 2.8, 4.5, 5.8], "optB88-vdW": [0.08, 1.02, 2.7, 4.5, 5.8], "RPBE": [0.38, 1.38, -1.1, 1.3, 3.1], "log10_prefactor": 13.4}, {"step": "cyclo[CCH2CH2CHCHCH2CH2CH]* → cyclo[CCCH2CH2CHCHCH2CH2]* + H*", "rev-vdW-DF2": [-0.56, 0.07, 13.0, 13.1, 13.1], "r²SCAN+rVV10": [-0.59, 0.08, 13.0, 13.1, 13.1], "optB88-vdW": [-0.55, 0.08, 13.0, 13.1, 13.1], "RPBE": [-0.55, 0.06, 13.0, 13.1, 13.1], "bonds_at_the_saddle": "C–H 1.49 Å", "log10_prefactor": 13.7}, {"step": "cyclo[CCCH2CH2CHCHCH2CH2]* → cyclo[CCCH2CH2CHCHCH2CH]* + H*", "rev-vdW-DF2": [-0.34, 0.29, 11.2, 11.5, 11.8], "r²SCAN+rVV10": [-0.36, 0.3, 11.1, 11.4, 11.7], "optB88-vdW": [-0.2, 0.44, 9.6, 10.2, 10.7], "RPBE": [-0.14, 0.49, 9.1, 9.8, 10.3], "bonds_at_the_saddle": "C–H 1.57 Å", "log10_prefactor": 14.1}, {"step": "cyclo[CCCH2CH2CHCHCH2CH]* → cyclo[CCCH2CH2CCHCH2CH]* + H*", "rev-vdW-DF2": [-0.15, 0.31, 11.0, 11.4, 11.7], "r²SCAN+rVV10": [-0.15, 0.32, 10.8, 11.3, 11.6], "optB88-vdW": [-0.11, 0.34, 10.6, 11.1, 11.4], "RPBE": [-0.08, 0.37, 10.3, 10.9, 11.2], "bonds_at_the_saddle": "C–H 1.64 Å", "log10_prefactor": 14.1}, {"step": "cyclo[CCCH2CH2CCHCH2CH]* → cyclo[CCCH2CH2CCCH2CH]* + H*", "rev-vdW-DF2": [-0.38, 0.26, 11.3, 11.7, 11.9], "r²SCAN+rVV10": [-0.47, 0.22, 11.8, 12.1, 12.3], "optB88-vdW": [-0.32, 0.32, 10.7, 11.2, 11.5], "RPBE": [-0.32, 0.32, 10.8, 11.2, 11.5], "bonds_at_the_saddle": "C–H 1.50 Å", "log10_prefactor": 14.0}, {"step": "cyclo[CCCH2CH2CCCH2CH]* → CCH2CH2CCCH2CHC*", "rev-vdW-DF2": [-0.95, 0.44, 8.4, 9.2, 9.7], "r²SCAN+rVV10": [-1.05, 0.43, 8.5, 9.3, 9.8], "optB88-vdW": [-0.97, 0.46, 8.2, 9.0, 9.6], "RPBE": [-1.09, 0.41, 8.7, 9.4, 9.9], "bonds_at_the_saddle": "C–C 1.92 Å", "log10_prefactor": 13.0}, {"step": "CCH2CH2CCCH2CHC* → CCH2CH2CCCHCHC* + H*", "rev-vdW-DF2": [-0.16, 0.68, 7.8, 8.8, 9.5], "r²SCAN+rVV10": [-0.22, 0.69, 7.8, 8.8, 9.5], "optB88-vdW": [-0.06, 0.84, 6.2, 7.4, 8.4], "RPBE": [-0.02, 0.82, 6.4, 7.6, 8.5], "bonds_at_the_saddle": "C–H 1.55 Å", "log10_prefactor": 14.8}, {"step": "CCH2CH2CCCHCHC* → CCHCH2CCCHCHC* + H*", "rev-vdW-DF2": [-0.14, 0.5, 8.7, 9.5, 10.0], "r²SCAN+rVV10": [-0.2, 0.46, 9.1, 9.8, 10.3], "optB88-vdW": [-0.07, 0.58, 7.8, 8.8, 9.4], "RPBE": [0.02, 0.67, 6.9, 8.0, 8.7], "bonds_at_the_saddle": "C–H 1.56 Å", "log10_prefactor": 13.9}, {"step": "CCHCH2CCCHCHC* → CCH2CHC* + CCHCHC*", "rev-vdW-DF2": [-0.5, 0.86, 4.6, 6.2, 7.2], "r²SCAN+rVV10": [-0.59, 0.9, 4.2, 5.8, 6.9], "optB88-vdW": [-0.45, 0.92, 4.1, 5.7, 6.8], "RPBE": [-0.54, 0.88, 4.4, 6.0, 7.0], "bonds_at_the_saddle": "C–C 1.90 Å", "log10_prefactor": 13.7}, {"step": "CCH2CHC* → CCHCHC* + H*", "rev-vdW-DF2": [-0.41, 0.36, 10.3, 10.8, 11.1], "r²SCAN+rVV10": [-0.47, 0.34, 10.6, 11.0, 11.3], "optB88-vdW": [-0.33, 0.46, 9.3, 9.9, 10.4], "RPBE": [-0.29, 0.48, 9.1, 9.8, 10.3], "bonds_at_the_saddle": "C–H 1.50 Å", "log10_prefactor": 14.0}, {"step": "CO* + O* → CO2*", "times": "3", "rev-vdW-DF2": [1.39, 1.67, -4.9, -1.8, 0.4], "r²SCAN+rVV10": [1.45, 1.85, -6.7, -3.3, -0.9], "optB88-vdW": [1.46, 1.68, -5.0, -1.9, 0.3], "RPBE": [1.5, 1.68, -4.9, -1.8, 0.3], "bonds_at_the_saddle": "O–C 1.69 Å", "log10_prefactor": 12.9}, {"step": "CO2* → CO2(g)", "times": "3", "rev-vdW-DF2": [0.5, 0.5, 10.9, 11.8, 12.4], "r²SCAN+rVV10": [0.74, 0.74, 8.3, 9.7, 10.6], "optB88-vdW": [0.45, 0.45, 11.4, 12.2, 12.8], "RPBE": [-0.37, 0.0, 13.0, 13.1, 13.1], "log10_prefactor": 16.2}, {"step": "2 H* → H2*, with no saddle by assumption", "times": "4", "note": "Many starts of H2* fell apart as they relaxed on the learned potential PET-MAD, so the simulation lets it split and rejoin with no saddle, beside any path that has one. DFT didn't test that.", "reaction_energy_eV": {"rev-vdW-DF2": 0.71, "r²SCAN+rVV10": 0.77, "optB88-vdW": 0.67, "RPBE": 0.66}}, {"step": "H2* → H2(g)", "times": "4", "rev-vdW-DF2": [0.52, 0.52, 9.1, 9.9, 10.5], "r²SCAN+rVV10": [0.69, 0.69, 7.3, 8.5, 9.3], "optB88-vdW": [0.44, 0.44, 9.9, 10.6, 11.1], "RPBE": [0.28, 0.28, 11.6, 12.0, 12.3], "log10_prefactor": 14.5}, {"step": "Ru* → Ru(s)", "reaction_energy_eV": {"rev-vdW-DF2": -1.34, "r²SCAN+rVV10": -1.37, "optB88-vdW": -1.26, "RPBE": -1.24}}]}, {"dose": "O2", "sum": "2 CCHCHC* + 19/2 O2(g) → 8 CO2(g) + 2 H2(g) + 3 O*", "steps": [{"step": "CCHCHC* → CHCHC* + C*", "times": "2", "rev-vdW-DF2": [0.28, 1.3, -0.4, 1.9, 3.6], "r²SCAN+rVV10": [0.14, 1.3, -0.4, 2.0, 3.6], "optB88-vdW": [0.3, 1.33, -0.7, 1.7, 3.4], "RPBE": [0.34, 1.35, -1.0, 1.5, 3.2], "bonds_at_the_saddle": "C–C 2.00 Å", "log10_prefactor": 13.4}, {"step": "CHCHC* → CCHC* + H*", "times": "2", "rev-vdW-DF2": [0.09, 0.65, 7.6, 8.6, 9.3], "r²SCAN+rVV10": [0.06, 0.66, 7.5, 8.5, 9.2], "optB88-vdW": [0.17, 0.73, 6.7, 7.9, 8.7], "RPBE": [0.14, 0.7, 7.0, 8.1, 8.9], "bonds_at_the_saddle": "C–H 1.67 Å", "log10_prefactor": 14.3}, {"step": "CCHC* → CHC* + C*", "times": "2", "rev-vdW-DF2": [-0.33, 0.91, 4.3, 5.9, 7.1], "r²SCAN+rVV10": [-0.47, 0.86, 4.7, 6.3, 7.4], "optB88-vdW": [-0.3, 0.95, 3.9, 5.6, 6.8], "RPBE": [-0.27, 0.96, 3.7, 5.5, 6.7], "bonds_at_the_saddle": "C–C 1.90 Å", "log10_prefactor": 13.9}, {"step": "O2(g) → O2*", "times": "19/2", "rev-vdW-DF2": [-1.0, 0.0, 5.2, 5.1, 5.1], "r²SCAN+rVV10": [-0.82, 0.0, 5.2, 5.1, 5.1], "optB88-vdW": [-1.02, 0.0, 5.2, 5.1, 5.1], "RPBE": [-0.36, 0.0, 5.2, 5.0, 4.7]}, {"step": "CHC* → CH* + C*", "times": "2", "rev-vdW-DF2": [-0.3, 1.04, 2.1, 3.9, 5.3], "r²SCAN+rVV10": [-0.41, 1.07, 1.8, 3.7, 5.1], "optB88-vdW": [-0.32, 1.03, 2.2, 4.0, 5.4], "RPBE": [-0.26, 1.05, 2.0, 3.9, 5.2], "bonds_at_the_saddle": "C–C 2.12 Å", "log10_prefactor": 13.1}, {"step": "O2* → 2 O*, with no saddle by assumption", "times": "19/2", "note": "Many starts of O2* fell apart as they relaxed on the learned potential PET-MAD, so the simulation lets it split and rejoin with no saddle, beside any path that has one. DFT didn't test that.", "reaction_energy_eV": {"rev-vdW-DF2": -5.12, "r²SCAN+rVV10": -5.59, "optB88-vdW": -5.11, "RPBE": -4.73}}, {"step": "CH* → C* + H*", "times": "2", "rev-vdW-DF2": [0.05, 0.84, 5.2, 6.6, 7.6], "r²SCAN+rVV10": [-0.04, 0.82, 5.4, 6.8, 7.8], "optB88-vdW": [0.11, 0.9, 4.6, 6.1, 7.2], "RPBE": [0.12, 0.9, 4.7, 6.2, 7.2], "bonds_at_the_saddle": "C–H 1.62 Å", "log10_prefactor": 14.1}, {"step": "C* + O* → CO*", "times": "8", "rev-vdW-DF2": [0.25, 2.28, -10.4, -6.1, -3.2], "r²SCAN+rVV10": [0.44, 2.51, -12.7, -8.1, -4.8], "optB88-vdW": [0.18, 2.3, -10.6, -6.3, -3.3], "RPBE": [-0.21, 2.21, -9.6, -5.5, -2.6], "bonds_at_the_saddle": "C–O 1.77 Å", "log10_prefactor": 13.9}, {"step": "CO* + O* → CO2*", "times": "8", "values": "as above"}, {"step": "CO2* → CO2(g)", "times": "8", "values": "as above"}, {"step": "2 H* → H2*, with no saddle by assumption", "times": "2", "values": "as above"}, {"step": "H2* → H2(g)", "times": "2", "values": "as above"}]}]}, "competing_reactions": {"fastest_steps_of_each_reactant_and_ligand": {"Ru(cod)(CO)3*": [{"step": "Ru(cod)(CO)3* → Ru(cod)(CO)2* + CO*", "values": "as above"}, {"step": "Ru(cod)(CO)3* → Ru(cyclo[CCH2CH2CHCHCH2CH2CH])(CO)3* + H*", "rev-vdW-DF2": [-0.36, 0.36, 10.6, 11.0, 11.3], "r²SCAN+rVV10": [-0.44, 0.35, 10.8, 11.1, 11.4], "optB88-vdW": [-0.15, 0.51, 9.0, 9.7, 10.2], "RPBE": [0.13, 0.68, 7.2, 8.2, 8.9], "bonds_at_the_saddle": "C–H 1.52 Å", "log10_prefactor": 14.2}, {"step": "Ru(cod)(CO)3* + O* → Ru(cyclo[CCH2CH2CHCHCH2CH2CH])(CO)3* + OH*", "note": "Its top isn't a converged saddle, but is held where a learned potential's was.", "rev-vdW-DF2": [0.37, 1.99, -5.5, -2.0, 0.5], "r²SCAN+rVV10": [0.36, 2.07, -6.3, -2.7, -0.1], "optB88-vdW": [0.54, 2.03, -5.9, -2.3, 0.2], "RPBE": [0.8, 2.11, -6.8, -3.0, -0.4], "log10_prefactor": 15.5}, {"step": "Ru(cod)(CO)3* → Ru(cod)(CO)3(g)", "rev-vdW-DF2": [4.11, 4.11, -23.3, -15.6, -10.2], "r²SCAN+rVV10": [4.78, 4.78, -30.4, -21.5, -15.3], "optB88-vdW": [3.94, 3.94, -21.4, -14.1, -8.9], "RPBE": [1.34, 1.34, 6.3, 8.8, 10.5], "log10_prefactor": 20.6}], "O2*": [{"step": "O2* → 2 O*", "note": "Its lowest proposed path had no saddle. Any further barrier is the height of a pose on that path over the lowest one.", "rev-vdW-DF2": [-5.12, 0.0, 13.0, 13.1, 13.1], "r²SCAN+rVV10": [-5.59, 0.0, 13.0, 13.1, 13.1], "optB88-vdW": [-5.11, 0.0, 13.0, 13.1, 13.1], "RPBE": [-4.73, 0.0, 13.0, 13.1, 13.1], "log10_prefactor": 13.1}, {"step": "O2* → O2(g)", "rev-vdW-DF2": [1.0, 1.0, 5.8, 7.5, 8.7], "r²SCAN+rVV10": [0.82, 0.82, 7.7, 9.1, 10.1], "optB88-vdW": [1.02, 1.02, 5.5, 7.3, 8.5], "RPBE": [0.36, 0.36, 12.6, 13.1, 13.1], "log10_prefactor": 16.3}], "cod*": [{"step": "cod* → cyclo[CCH2CH2CHCHCH2CH2CH]* + H*", "rev-vdW-DF2": [-0.43, 0.15, 12.5, 12.6, 12.7], "r²SCAN+rVV10": [-0.47, 0.15, 12.5, 12.6, 12.7], "optB88-vdW": [-0.38, 0.2, 12.0, 12.2, 12.4], "RPBE": [-0.34, 0.22, 11.8, 12.0, 12.2], "bonds_at_the_saddle": "C–H 1.54 Å", "log10_prefactor": 14.0}, {"step": "cod* + O* → cyclo[CCH2CH2CHCHCH2CH2CH]* + OH*", "rev-vdW-DF2": [0.3, 1.26, 1.0, 3.1, 4.7], "r²SCAN+rVV10": [0.33, 1.35, -0.1, 2.3, 4.0], "optB88-vdW": [0.32, 1.28, 0.7, 2.9, 4.5], "RPBE": [0.33, 1.28, 0.7, 2.9, 4.5], "bonds_at_the_saddle": "C–H 1.47 Å, H–O 1.27 Å", "log10_prefactor": 14.2}, {"step": "cod* → cod(g)", "rev-vdW-DF2": [2.36, 2.36, -7.3, -2.7, 0.5], "r²SCAN+rVV10": [2.85, 2.85, -12.5, -7.0, -3.1], "optB88-vdW": [2.04, 2.04, -3.9, 0.2, 3.0], "RPBE": [0.11, 0.11, 13.0, 13.1, 13.1], "log10_prefactor": 18.1}], "CO*": [{"step": "CO* → CO(g)", "rev-vdW-DF2": [2.03, 2.03, -5.3, -1.7, 0.8], "r²SCAN+rVV10": [2.22, 2.22, -7.3, -3.4, -0.6], "optB88-vdW": [1.99, 1.99, -4.8, -1.3, 1.1], "RPBE": [1.65, 1.65, -1.2, 1.7, 3.7], "log10_prefactor": 16.2}, {"step": "CO* → C* + O*", "rev-vdW-DF2": [-0.25, 2.03, -8.7, -5.1, -2.5], "r²SCAN+rVV10": [-0.44, 2.07, -9.1, -5.4, -2.8], "optB88-vdW": [-0.18, 2.13, -9.8, -5.9, -3.2], "RPBE": [0.21, 2.42, -12.9, -8.5, -5.4], "bonds_at_the_saddle": "C–O 1.77 Å", "log10_prefactor": 12.8}]}, "the_precursor_alone": {"about": "One dose and purge of the precursor on the clean face at 400 °C, in rev-vdW-DF2's simulation.", "gases_given_off_less_taken_up_per_nm2": {"H2(g)": 8.8, "CO(g)": 6.6, "Ru(cod)(CO)3(g)": -2.2}, "left_on_each_nm2": {"CCHCHC*": 4.3, "CCHC*": 0.15}, "one_of_its_routes": "Ru(cod)(CO)3(g) → Ru(s) + 2 CCHCHC* + 3 CO(g) + 4 H2(g)", "steps": [{"step": "Ru(cod)(CO)3(g) → Ru(cod)(CO)3*", "values": "as above"}, {"step": "Ru(cod)(CO)3* → Ru(cod)(CO)2* + CO*", "values": "as above"}, {"step": "Ru(cod)(CO)2* → Ru(cod)(CO)* + CO*", "values": "as above"}, {"step": "Ru(cod)(CO)* → Ru(cod)* + CO*", "values": "as above"}, {"step": "Ru(cod)* → Ru(cyclo[CCH2CH2CHCHCH2CH2CH])* + H*", "values": "as above"}, {"step": "Ru(cyclo[CCH2CH2CHCHCH2CH2CH])* → Ru* + cyclo[CCH2CH2CHCHCH2CH2CH]*", "values": "as above"}, {"step": "cyclo[CCH2CH2CHCHCH2CH2CH]* → cyclo[CCCH2CH2CHCHCH2CH2]* + H*", "values": "as above"}, {"step": "cyclo[CCCH2CH2CHCHCH2CH2]* → cyclo[CCCH2CH2CHCHCH2CH]* + H*", "values": "as above"}, {"step": "cyclo[CCCH2CH2CHCHCH2CH]* → cyclo[CCCH2CH2CCHCH2CH]* + H*", "values": "as above"}, {"step": "cyclo[CCCH2CH2CCHCH2CH]* → cyclo[CCCH2CH2CCCH2CH]* + H*", "values": "as above"}, {"step": "cyclo[CCCH2CH2CCCH2CH]* → CCH2CH2CCCH2CHC*", "values": "as above"}, {"step": "CCH2CH2CCCH2CHC* → CCH2CH2CCCHCHC* + H*", "values": "as above"}, {"step": "CCH2CH2CCCHCHC* → CCHCH2CCCHCHC* + H*", "values": "as above"}, {"step": "CCHCH2CCCHCHC* → CCH2CHC* + CCHCHC*", "values": "as above"}, {"step": "CCH2CHC* → CCHCHC* + H*", "values": "as above"}, {"step": "CO* → CO(g)", "times": "3", "values": "as above"}, {"step": "2 H* → H2*, with no saddle by assumption", "times": "4", "values": "as above"}, {"step": "H2* → H2(g)", "times": "4", "values": "as above"}, {"step": "Ru* → Ru(s)", "values": "as above"}]}, "by_thermodynamics": {"about": "Each reactant's most favourable overall reaction by itself or with the film, whatever its rate, among the calculated solids and this network's gases, by rev-vdW-DF2's free energy at 300 °C.", "Ru(cod)(CO)3": {"reaction": "Ru(cod)(CO)3(g) → Ru(s) + 13/2 C(s) + 3/2 CO2(g) + 3 CH4(g)", "electronic energy, and free energy at 200, 300 and 400 °C with each gas at 1 bar, in eV": {"rev-vdW-DF2": [-4.5, -6.75, -7.18, -7.59], "r²SCAN+rVV10": [-4.63, -6.88, -7.31, -7.72], "optB88-vdW": [-4.47, -6.72, -7.14, -7.55], "RPBE": [-4.09, -6.34, -6.77, -7.18]}, "agreement": "The functionals agree on the sign at 300 °C, where they differ by up to 0.54 eV, or 8% of its mean size."}, "O2": {"reaction": "Ru(s) + O2(g) → RuO2(s)", "electronic energy, and free energy at 200, 300 and 400 °C with each gas at 1 bar, in eV": {"rev-vdW-DF2": [-3.52, -2.56, -2.37, -2.18], "r²SCAN+rVV10": [-3.73, -2.77, -2.58, -2.4], "optB88-vdW": [-3.79, -2.83, -2.64, -2.45], "RPBE": [-2.5, -1.54, -1.35, -1.16]}, "agreement": "The functionals agree on the sign at 300 °C, where they differ by up to 1.29 eV, or 58% of its mean size."}}, "decomposition_in_the_gas": {"method": "Single points in Gaussian bases in our DFT code, on PBE0-D3(BJ) structures, for the single steps that a search with the learned potential OrbMol-v2 found likeliest. Saddles have transition-state theory's rates, and bonds that break without one a ceiling, from rejoining at every collision. The rates are for 10 Pa of the vapour in 100 Pa of N2, and are forward ones alone, so less is lost where the products rejoin. Surfaces, chains and routes of several steps aren't counted, and can be far faster. Against 5 measured rates of silanes' and aluminium alkyls' eliminations at high pressure, the rates were off by a mean factor of 18.1 in ωB97M-V, 19.8 in PBE0-D3(BJ) and 86.0 in r²SCAN-D4. As free-energy barriers, in ωB97M-V, 8 differences between them of over 0.2 eV (0.68 on average) were 29% off, and 100% had the right sign. So ωB97M-V missed our pass mark (tenfold, with differences under 50% off and 85% right in sign). No transition metal's rate was checked, nor the slowing at low pressure. These rates aren't in the simulation.", "Ru(cod)(CO)3": {"fastest_at_400_°C": "Ru(cod)(CO)3 → Ru(cod)(CO)2 + CO", "doubts": ["A cyclic diene can pass its hydrogens to the metal and on to another ligand, or lose them as H2, in several steps, which the total lacks."], "log10 of a ceiling on the calculated channels' forward rate per second at 200, 300 and 400 °C": {"ωB97M-V": [3.3, 5.7, 6.6], "PBE0-D3(BJ)": [1.6, 4.5, 6.2], "r²SCAN-D4": [1.6, 4.5, 6.2], "ωB97M(2)": [2.2, 5.0, 6.4], "CCSD(T)": [3.5, 5.8, 6.6]}}, "O2": {"fastest_at_400_°C": "O2 → 2 O", "log10 of a ceiling on the calculated channels' forward rate per second at 200, 300 and 400 °C": {"ωB97M-V": [-48.3, -38.7, -32.0], "PBE0-D3(BJ)": [-49.1, -39.4, -32.5], "r²SCAN-D4": [-51.4, -41.2, -34.1], "ωB97M(2)": [-47.9, -38.4, -31.7], "CCSD(T)": [-45.8, -36.6, -30.2]}}}}, "simulated_growth": {"about": "Simulated every 25 °C. Growth is the metal's atoms a nm² in the last cycle, and counts from 0.15. It's unlimited, as in chemical vapour deposition, if it's over 30 or if a dose of the precursor by itself still deposits over a quarter as much after 200 to 1,900 s of it, on the shared steps, which lack any traps or routes that this cycle's add. That deposit may then still be changing, by tenfold or more. What one reactant deposits otherwise is named at about that share, and etching is a net loss of the metal. Such rates assume an endless supply of gas. Self-limited growth needn't be saturated, since the cycle may clear the residues that stop a reactant by itself. A window is where growth is self-limited, the metal's share of the deposit is within 9 at.% of the film's, the precursor doesn't go on depositing with its residues, and no foreign solid is named. One is named only if it's favoured at the end of every dose (in unlimited growth, of the precursor's), among the elements and the incomplete set of compounds, nearly all binary, that were calculated. The face also has to hold over one atom a nm² of each of its foreign elements, even if only in whole ligands, so a solid may be favoured within a window too. Of several, the one that gains most for each of its atoms is named, though another may be more stable. Where the cycles swing, and no solid passes that test in all of them, one that passes it in over half of them is named. All four functionals put every checked deposition from a halide, a carbonyl or RuO4 too far uphill, by about half of its enthalpy's mean size, so a lack of growth, or etching, may be false even where they agree.", "doubt": "The precursor's carbon has no sink in the model's main runs, so any that stays shuts the face, and limits the growth by assumption. A lack of deposition by the precursor alone, or a window's upper end, is therefore no sign that it's stable. In the other limit, if its carbon can also become graphite with no barrier, which may be too easy, the precursor alone first goes on depositing at 325 °C in rev-vdW-DF2. Only bare C atoms and chains become graphite, so any other fragments can jam the face, and delay that by over 100 K. RuO2 leaves as fast as its vapour pressure in the model allows at 500 °C in RPBE. That rate is an upper bound, and the pressure can be several powers of ten off, so any etching, onset or end of growth there is unsure. At 325 to 375 °C in rev-vdW-DF2; 325 °C in r²SCAN+rVV10; 350 to 400 °C in optB88-vdW; 375 to 400 °C in RPBE the cycles don't settle, but swing, and their mean is given. Such swings need the model's uniform layer, and may not be real. Up to 400 °C the film is etched as RuO4 in only some functionals (350 to 400 °C in RPBE), so that may be their error. Whether rev-vdW-DF2 has a window rests on which adsorbates are assumed to crowd each other.", "rev-vdW-DF2": {"outcomes": {"50 to 275 °C": "no growth of Ru, with solid RuO2 favoured", "300 to 325 °C": "no growth of Ru, with solid C favoured", "350 to 375 °C": "self-limited growth, with solid C favoured", "400 to 650 °C": "self-limited growth"}, "°C": [100, 150, 200, 250, 300, 350, 400], "Ru in a cycle": [0, 0, 0, 0, 0, 0.24, 2.4], "Ru from the precursor alone, with no sink for its carbon": [0, 0, 0, 0, 0, 0, 0], "Ru from the precursor alone, if its residues can form solids, and its carbon graphite, with no barrier": [0, 0, 0, 0, 0, 2.2, 2.7], "where_the_layer_swings_from_cycle_to_cycle_so_that_the_last_ones'_mean_is_given": "325 to 375 °C", "C left in broken ligands by its first dose": [12, 17, 18, 18, 18, 18, 18], "at_325_°C_where_the_cycles_give_no_growth": {"left_on_each_nm2": {"O*": 16, "CCHCHC*": 4.2}}}, "r²SCAN+rVV10": {"outcomes": {"50 to 300 °C": "no growth of Ru, with solid RuO2 favoured", "325 °C": "self-limited growth, with solid C favoured", "350 to 650 °C": "self-limited growth"}, "°C": [100, 150, 200, 250, 300, 350, 400], "Ru in a cycle": [0, 0, 0, 0, 0, 2.4, 2.4], "Ru from the precursor alone, with no sink for its carbon": [0.012, 0, 0, 0, 0, 0, 0], "Ru from the precursor alone, if its residues can form solids, and its carbon graphite, with no barrier": [0.012, 0, 0, 0, 0, 2.2, 2.3], "where_the_layer_swings_from_cycle_to_cycle_so_that_the_last_ones'_mean_is_given": "325 °C", "C left in broken ligands by its first dose": [11, 13, 18, 18, 18, 18, 18], "at_300_°C_where_the_cycles_give_no_growth": {"left_on_each_nm2": {"O*": 16, "CCHCHC*": 3.9, "RuO(cod)*": 0.25}, "most_limiting_step": "Ru(cyclo[CCH2CH2CHCHCH2CH2CH])* → Ru* + cyclo[CCH2CH2CHCHCH2CH2CH]*, in the dose and purge of Ru(cod)(CO)3. Its barrier on the bare face is 1.01 eV. Made ten times faster both ways, it raises the growth a few cycles later from 0.0015 to 0.0037, the most of 3 tried that pile up no residue. Over the last 20 of 200 more cycles the mean growth is 0.0031 with that haste, and 0.0018 without. It makes a bare adatom, which real growth may not need."}}, "optB88-vdW": {"outcomes": {"50 to 225 °C": "no growth of Ru, with solid RuO2 favoured", "250 to 325 °C": "no growth of Ru, with solid C favoured", "350 °C": "no growth of Ru, with solid RuO2 favoured", "375 °C": "self-limited growth, with solid C favoured", "400 to 650 °C": "self-limited growth"}, "°C": [100, 150, 200, 250, 300, 350, 400], "Ru in a cycle": [0, 0, 0, 0, 0, 0.12, 1.2], "Ru from the precursor alone, with no sink for its carbon": [0, 0, 0, 0, 0, 0, 0], "Ru from the precursor alone, if its residues can form solids, and its carbon graphite, with no barrier": [0, 0, 0, 0, 0, 0, 2.2], "where_the_layer_swings_from_cycle_to_cycle_so_that_the_last_ones'_mean_is_given": "350 to 400 °C", "C left in broken ligands by its first dose": [15, 20, 20, 19, 18, 18, 18], "at_350_°C_where_the_cycles_give_no_growth": {"left_on_each_nm2": {"O*": 16, "CCHCHC*": 3.9, "CCHCH2CCCHCHC*": 0.23}}}, "RPBE": {"outcomes": {"50 to 175 °C": "no growth of Ru, with solid RuO2 favoured", "200 to 325 °C": "no growth of Ru, with solid C favoured", "350 to 400 °C": "etching, with solid C favoured", "425 to 450 °C": "self-limited growth", "475 to 650 °C": "etching"}, "°C": [100, 150, 200, 250, 300, 350, 400], "Ru in a cycle": [0, 0, 0, 0, 0, -1.0, -0.67], "Ru from the precursor alone, with no sink for its carbon": [0, 0.017, 0, 0, 0, 0, 0], "Ru from the precursor alone, if its residues can form solids, and its carbon graphite, with no barrier": [0, 0.017, 0, 0, 0, 0, 0], "where_the_layer_swings_from_cycle_to_cycle_so_that_the_last_ones'_mean_is_given": "375 to 400 °C", "C left in broken ligands by its first dose": [14, 19, 19, 19, 19, 19, 18], "at_325_°C_where_the_cycles_give_no_growth": {"left_on_each_nm2": {"O*": 14, "CCHCHC*": 4.1, "CCHCH2CCCHCHC*": 0.24, "CCHC*": 0.052}}}, "rev-vdW-DF2, if every adsorbate crowds every other": {"50 to 150 °C": "no growth of Ru, with solid RuO2 favoured", "175 °C": "no growth of Ru", "200 to 400 °C": "no growth of Ru, with solid C favoured", "425 to 600 °C": "self-limited growth, with solid C favoured", "625 to 650 °C": "etching"}}, "one_simulated_cycle": {"about": "Cycle 3 of rev-vdW-DF2's simulation at 400 °C, on each nm². Only the largest amounts are given.", "doses": [{"dose": "Ru(cod)(CO)3", "gases_given_off_less_taken_up": {"H2(g)": 9.0, "CO2(g)": 4.0, "CO(g)": 3.1, "Ru(cod)(CO)3(g)": -2.4, "H2O(g)": 0.14, "cod(g)": 0.082, "C2H2(g)": 0.015}, "left_after_its_purge": {"O*": 11, "CCHCHC*": 4.0, "CCHCHCC*": 0.19, "CCHCH2CCCHCHC*": 0.14, "CCHC*": 0.051}}, {"dose": "O2", "gases_given_off_less_taken_up": {"O2(g)": -20, "CO2(g)": 18, "H2(g)": 4.0, "H2O(g)": 0.54, "CO(g)": 0.042}, "left_after_its_purge": {"O*": 16}}]}, "simulated_window_up_to_400_°C": {"rev-vdW-DF2": "400 °C", "r²SCAN+rVV10": "350 to 400 °C", "optB88-vdW": "400 °C", "RPBE": "none", "agreement": "The functionals disagree on whether there is one.", "rev-vdW-DF2, if every adsorbate crowds every other": "none", "what the precursor's own deposition leaves of each window if its carbon can also become graphite with no barrier": {"rev-vdW-DF2": "none", "r²SCAN+rVV10": "none", "optB88-vdW": "none"}, "caveat": "Within rev-vdW-DF2's window, a long dose of the precursor by itself favours solid C. It might go on decomposing on that solid, which the model can't show, so a real window may end far lower.", "solids_within_a_cycle": "At 400 °C rev-vdW-DF2 favours solid C after Ru(cod)(CO)3, by 1.14 eV an atom; and RuO2 after O2, by 0.59 eV an atom. The model keeps such atoms on top, for another dose to remove, so a real film may be less pure, or that solid.", "self-limited growth, without the window's other conditions": {"rev-vdW-DF2": "350 to 400 °C", "r²SCAN+rVV10": "325 to 400 °C", "optB88-vdW": "375 to 400 °C", "RPBE": "none"}}}